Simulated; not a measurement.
{"formula": "Fe5Ni", "space_group": "P4/mmm", "property": "phonon-limited electrical resistivity", "method": {"name": "An attempt at harmonic phonons and their coupling to each spin's electrons by linear response in PBEsol, without spin–orbit coupling", "program": "dft", "known_error": "It leaves out magnons and disorder of the spins, and in our tests it gave 0.24 to 0.79 times the measured resistivities of seven magnets that are ordered at 300 K, and Fe's current a polarisation of 21%, against 77% measured in a film (arXiv:2412.20531)."}, "notes": ["It's in PBEsol since we don't run r²SCAN's linear response on magnets.", "The remaining notes are on the crystal's structure and ground state.", "r²SCAN puts the magnetic metals Cr, Fe and Co too low in energy beside many of their compounds, so one that has been made can seem unstable, most of all where that element is among its competing phases.", "r²SCAN can give a metal moments that are too large, or that the real one lacks, and can choose the wrong order."], "caution": "The crystal's structure or ground state is in some doubt; see the notes after the results.", "structure": {"cell": {"a": 2.475, "c": 11.51}, "sites": [["Fe", "1a", 0, 0, 0], ["Fe", "2g", 0, 0, 0.345], ["Fe", "2h", 0.5, 0.5, 0.1733], ["Ni", "1d", 0.5, 0.5, 0.5]], "relaxed_in": "r²SCAN", "starting_structure": "a calculated one from the Alexandria database"}, "values": {"resistivity_300K_microohm_cm": null}, "ground_state": {"method": "r²SCAN", "program": "dft", "energy_above_hull_meV_per_atom": 63, "magnetic_order": "ferromagnetic"}, "notes_on_the_results": {"notes": ["No value is given. In PBEsol it has an imaginary harmonic phonon, of 6.1i meV at q = (0.2, 0, 0) in the reciprocal axes of the cell that is given. In this magnetic order the crystal may distort, or be held by its atoms' own motion, or the functional may be wrong. In that phonon, Fe has 93% of the atoms' mean square displacement. That displacement is 100% in the plane of a and b. Of the mean square motion between Fe and its nearest neighbours (Fe and Ni), 12% is along the bonds and the rest across them. The run stops at the first phonon past about 2.5i meV, so any that it hadn't reached may be more strongly imaginary. For the linear response, the crystal was first relaxed again in PBEsol, where its volume is 6.6% smaller. The moments within its atoms' spheres are 20% below the ground state's, and its net moment is 12.10 μB per formula unit, against the ground state's 14.51.", "The remaining notes are on the crystal's structure and ground state.", "Another structure of this formula, one from Alexandria in space group Cmmm, lies 55 meV per atom below the crystal."]}, "run_times": {"this_property": ["PBEsol single point, 2 runs (6 atoms, spin-polarised): 5 s (128 k-points) and 22 s (1,200 k-points) on 4 vCPUs (Intel Xeon).", "PBEsol relaxation (6 atoms, 512 k-points, spin-polarised, 7 steps): 26 s on 4 vCPUs (Intel Xeon).", "PBEsol DFPT electron–phonon coupling with its ground state and Boltzmann resistivity, stopped early after an imaginary phonon (6 atoms, 675 k-points, 25-point q-mesh, spin-polarised): 3.5 min on 60 vCPUs (Intel Xeon).", "Together these used 3.5 vCPU-hours."]}}